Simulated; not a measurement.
{"formula": "InAsO3", "space_group": "Pnma", "property": "Bader charges", "method": {"name": "r²SCAN, with Bader's analysis of the density", "program": "our DFT code", "known_error": "In our tests on over 100 crystals, our DFT code's and VASP's mean charges of an element differed by 0.01 e in the median, and by about 0.3 e at most, in perchlorates, where our DFT code's match a calculation with all the electrons."}, "notes": ["A Bader charge is not an oxidation state: in a salt it's usually smaller, and in an alloy it also counts how the atoms share the space.", "Our own script averages the atoms' charges, and gives any maximum of the density on a bond between two like atoms of a non-metal or metalloid to those atoms.", "The remaining notes are on the crystal's structure and ground state.", "The gap in r²SCAN is typically 20 to 30% too narrow, by our tests."], "structure": {"cell": {"a": 6.139, "b": 7.914, "c": 5.156}, "sites": [["In", "4a", 0, 0, 0], ["As", "4c", 0.0129, 0.25, 0.4782], ["O", "4c", 0.0629, 0.25, 0.8217], ["O", "8d", 0.1806, 0.076, 0.3668]], "relaxed_in": "r²SCAN", "starting_structure": "a calculated one from the Alexandria database"}, "values": {"mean_charges_e": {"In": 1.99, "As": 1.78, "O": -1.26}, "mean_basin_volumes_Å3": {"In": 11.9, "As": 12.7, "O": 12.7}}, "ground_state": {"method": "r²SCAN", "program": "our DFT code", "energy_above_hull_meV_per_atom": 43, "magnetic_order": "none"}, "run_times": {"this_property": ["Our DFT code, r²SCAN single point with Bader charges (20 atoms, 144 k-points): 38 s on 4 vCPUs (Intel Xeon)."]}}